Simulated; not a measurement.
{"formula": "Zr2Cu", "space_group": "I4/mcm", "property": "plasma frequency and Fermi velocity", "method": {"name": "r²SCAN", "program": "The DFT code and BoltzTraP2 26.3.1", "known_error": "In our tests on 28 metals, its plasma frequencies missed the measured ones by 13% in the median and were mostly too high, most of all in the magnets Fe and FeSn, at 1.7 and 2.6 times the measured."}, "notes": ["BoltzTraP2 interpolated the bands from 3272 irreducible k-points. The sums over the Fermi surface are at 300 K, without spin–orbit coupling. The plasma frequency is Drude's, unscreened. All electrons are taken to have one mean free path λ, which isn't calculated. Correlations that make electrons heavier are left out."], "structure": {"cell": {"a": 6.743, "c": 5.017}, "sites": [["Zr", "8h", 0.158, 0.658, 0], ["Cu", "4a", 0, 0, 0.25]], "relaxed_in": "r²SCAN", "starting_structure": "a calculated one from the Alexandria database"}, "values": {"plasma_frequency_eV": 3.64, "rms_fermi_velocity_1e5_m_per_s": 2.66, "resistivity_times_mean_free_path_1e-16_ohm_m2": 10.9, "lowest_plasma_frequency_eV": 3.58, "highest_plasma_frequency_eV": 3.76, "resistivity_times_mean_free_path_along_best_axis_1e-16_ohm_m2": 10.6, "resistivity_times_mean_free_path_along_worst_axis_1e-16_ohm_m2": 11.0}, "ground_state": {"method": "r²SCAN", "program": "dft", "energy_above_hull_meV_per_atom": 18, "magnetic_order": "none"}, "notes_on_the_results": {"notes": ["The plasma frequency is 3.58 eV in the ab plane and 3.76 along c, with a root mean square of 3.64. On their own k-mesh, these sums have 1.36 states per eV and atom at the Fermi level.", "The resistivity times λ is 11.0 × 10⁻¹⁶ Ω m² in the ab plane and 10.6 along c, with a harmonic mean of 10.9.", "The remaining notes are on the crystal's structure and ground state.", "The crystal lies 18 meV per atom above another structure of this formula, a measured one (COD 1524981) in space group I4/mmm."]}, "run_times": {"this_property": ["r²SCAN single point with band energies, 2 runs (6 atoms, 360 k-points): 11 s (bands at 196 k-points) and 21 s (bands at 75 k-points) on 4 vCPUs.", "r²SCAN single point with band energies, 8 runs (6 atoms, 360 k-points): from 8 s (bands at 320 k-points) to 41 s (bands at 1,188 k-points) on 16 vCPUs (Intel Xeon), summing to 2.7 min.", "BoltzTraP2, band interpolation and Boltzmann transport, 4 runs (6 atoms): from 4 s (7 bands, 196 irreducible k-points) to 16 s (8 bands, 1,188 irreducible k-points) on 4 vCPUs (AMD EPYC), summing to 33 s.", "BoltzTraP2, band interpolation and Boltzmann transport (6 atoms, 8 bands, 3,272 irreducible k-points): 61 s on 32 vCPUs (AMD EPYC).", "Together these used 80 vCPU-minutes."]}}